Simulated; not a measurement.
{"title": "Diffusion of Cu through Al₃Sc, by Al vacancies", "series": ["Cu in intermetallic compounds, on a host atom's site", "Guests in Al₃Sc, on the Al site"], "method": "Plane-wave PAW DFT in our DFT code, in a neutral periodic cell of the ideal crystal, of fixed size, at 0 K, with no zero-point energy or spin–orbit coupling. The learned potential PET-OMat-S 1.0 proposed starting structures, and gives none of the values. r²SCAN relaxed them with quicker settings: a 2×2×2 k-mesh, a smearing of 0.2 eV, coarser grids, larger cores for a host's late metals, and plane waves that fade out around 390 eV. r²SCAN's energies are single points at those structures, on a 6×6×6 mesh (interpolated from a coarser one) with that cutoff at 450 eV and a search for lower electronic and magnetic states, and are extrapolated from a smearing of 0.1 eV to none. PBEsol, RPBE and optB86b-vdW gave single points on the coarse mesh, with spin only where r²SCAN has moments and with those structures stretched to each one's own lattice, and take r²SCAN's correction for the mesh.", "search": "The potential found 11 forms and tried 33 paths between them. r²SCAN then made 13 relaxations, screened the saddles that could matter by single points, and made 7 climbing-image elastic bands, from bent starts. No saddle's vibrations were calculated. The search allows one vacancy, within 5.3 Å of the guest, and at most one host atom on a wrong site, so it leaves out clusters of vacancies. This is diffusion through the perfect lattice, while in a real film grain boundaries are often much faster.", "definitions": "The migration barrier is the highest saddle of the lowest path found on which the guest can travel without end, over the defect's lowest form. The pair has to travel as a whole, so the vacancy must also get round the guest, or leave it and come back. A binding energy is positive where the two attract. The activation energies are the highest saddle over the lone guest on its site, with and without the cost of making the vacancy, and hold at low temperature while few guests are paired. But where a vacancy costs less than the binding energy, most guests on these sites are paired in equilibrium, so the one with equilibrium vacancies counts from the pair, and equals the migration barrier. Clusters aren't allowed for. A guest that prefers another sort of site has to pay that difference too. A removed host atom goes to a reservoir at either of two limits. Each is where the host meets that pure element (face-centred cubic Al; hexagonal close-packed Sc) or, if that comes first, where the other element's vacancies cost nothing. Each method has its own limits, which are named as in r²SCAN. These are outer bounds, which ignore antisites, the host's other compounds and any that the guest would form. A relaxation volume is by how much the defect would swell a free crystal, and directions are on the conventional cell's three axes.", "known_errors": "Against measurements, the main method's activation energies with equilibrium vacancies, taken at a pure element's chemical potential or midway between the two and not at these records' narrower limits, were 51% off on average (2.25 eV, and at worst 101% too high, for Mo in MoSi₂) for 10 cases in TiC, ZrC, NbC, NiAl, MoSi₂, TiSi₂, CoSi₂ and TiN, and 9 were too high. That misses our mark for the values. The other functionals erred alike. The cell's size and the search's limits explain a part. The rest, which wasn't tested, is probably that real samples are off stoichiometry, and diffuse by clusters of defects or along boundaries. So diffusion in a real film may be many decades faster. The barrier wasn't checked apart from the other terms. In tests, a final mesh 1.6 times as dense moved 9 barriers by 0.01 eV on average (0.4% of their size, and 0.03 eV at most), and 21 vacancies' formation energies by 0.03 eV on average (1.4% of their size, and 0.13 eV at most). Cells of twice the size moved 14 barriers by 0.09 eV on average (3.0% of their size, and 0.39 eV at most), and 12 vacancies' formation energies by 0.07 eV on average (2.3% of their size, and 0.29 eV at most). VASP in our DFT code's place moved 7 barriers by 0.01 eV on average (0.3% of their size, and 0.02 eV at most), and 4 vacancies' formation energies by 0.01 eV on average (0.3% of their size, and 0.02 eV at most). The search can miss a lower path or form. Of 53 routes that a test searched again, twice as hard and with other potentials, 4 ended with a saddle or a resting form over 0.1 eV lower, and 2 with one that much higher, by up to 23% of the barrier. Binding energies are less sure in proportion. The denser mesh moved 7 of them by 0.03 eV on average (9% of their size, and 0.06 eV at most), and the larger cells moved 10 by 0.04 eV (10%, and 0.14 eV at most).", "host": {"name": "Al₃Sc", "structure": "Cu₃Au type", "space_group": "Pm-3m (221)", "r²SCAN lattice constants, Å": [4.087, 4.087, 4.087], "r²SCAN bulk modulus, GPa": 94, "supercell": "108 sites, at least 12.26 Å from their images", "formation energy, eV per atom": {"r²SCAN": -0.49, "PBEsol": -0.47, "RPBE": -0.44, "optB86b-vdW": -0.48}, "r²SCAN mean Bader charges, e": {"Al": -0.42, "Sc": 1.26}, "r²SCAN chemical potentials, in eV from the pure elements'": {"Al-rich": {"Al": 0.0, "Sc": -1.96}, "Sc-rich": {"Al": -0.65, "Sc": 0.0}}}, "values": {"migration barrier, eV": {"r²SCAN": 1.14, "PBEsol": 1.1, "RPBE": 0.99, "optB86b-vdW": 1.03}, "vacancy's formation energy, eV": {"against pure Al": {"r²SCAN": 1.51, "PBEsol": 1.57, "RPBE": 1.35, "optB86b-vdW": 1.45}, "Al-rich": {"r²SCAN": 1.51, "PBEsol": 1.57, "RPBE": 1.35, "optB86b-vdW": 1.45}, "Sc-rich": {"r²SCAN": 0.86, "PBEsol": 0.94, "RPBE": 0.76, "optB86b-vdW": 0.81}}, "activation energy with equilibrium vacancies, eV": {"Al-rich": {"r²SCAN": 2.74, "PBEsol": 2.76, "RPBE": 2.42, "optB86b-vdW": 2.58}, "Sc-rich": {"r²SCAN": 2.08, "PBEsol": 2.13, "RPBE": 1.83, "optB86b-vdW": 1.94}}, "binding energy of the lowest pair, eV": {"r²SCAN": -0.09, "PBEsol": -0.09, "RPBE": -0.08, "optB86b-vdW": -0.1}, "activation energy at a fixed concentration of vacancies, eV": {"r²SCAN": 1.22, "PBEsol": 1.19, "RPBE": 1.07, "optB86b-vdW": 1.13}, "r²SCAN binding energy of a pair 5.01 Å apart, eV": -0.09, "the path's highest hop that moves the guest": {"in which": "the guest moves 3.1 Å", "its top over the lowest pair, eV": {"r²SCAN": 1.07, "PBEsol": 1.1, "RPBE": 0.94, "optB86b-vdW": 1.03}}, "directions": "That barrier is for travel in all three dimensions.", "agreement": "r²SCAN, PBEsol, RPBE and optB86b-vdW put the migration barrier from 0.99 to 1.14 eV, a spread of 13% of r²SCAN's value."}, "rates": {"about": "Each is log₁₀ of a rate in s⁻¹, as ν exp(−E/kT) with that functional's energy. ν is 5 THz, the frequency in a sine-shaped well of the limiting hop's r²SCAN height, length and mass. That leaves out the entropy and the number of equivalent hops, which can add two or more decades, and an error of 0.1 eV is 0.75 decades at 400 °C.", "one pair's passages over the highest saddle": {"100 °C": {"r²SCAN": -2.7, "PBEsol": -2.2, "RPBE": -0.6, "optB86b-vdW": -1.3}, "400 °C": {"r²SCAN": 4.2, "PBEsol": 4.5, "RPBE": 5.3, "optB86b-vdW": 5.0}, "800 °C": {"r²SCAN": 7.3, "PBEsol": 7.5, "RPBE": 8.1, "optB86b-vdW": 7.8}}}, "the lowest form, in r²SCAN": {"form": "The guest is on a site of Al, 0.01 Å from its centre. Empty site: Al (5.0 Å from the guest).", "guest's nearest atoms' distances, Å": {"Al": [2.81, 2.81, 2.81, 2.81, 2.81, 2.82, 2.83, 2.85], "Sc": [2.91, 2.91, 2.92, 2.92]}, "guest's Bader charge, e": -0.94, "guest's Bader volume, Å³": 18.6, "guest's moment, μB": 0.0, "relaxation volume, Å³": -4.6, "atoms around the guest (x y z from it, Å)": "Al -1.99 0.00 -1.98; Al 0.01 1.99 -1.98; Al 0.01 1.98 2.00; Al 2.00 0.00 -1.98; Al 0.00 -2.00 -1.98; Al -1.99 0.00 2.00; Al 0.03 -2.00 2.01; Al 2.02 -0.01 2.01; Sc 2.06 -2.06 0.01; Sc -2.06 -2.06 0.02; Sc -2.06 2.07 0.01; Sc 2.07 2.06 0.01"}, "the highest saddle, in r²SCAN": {"on a hop in which": "an atom of Al moves 2.86 Å", "that atom's nearest atoms' distances, Å": {"Al": [2.54, 2.54, 2.95, 2.96], "Sc": [2.76, 2.76]}, "guest's nearest atoms' distances, Å": {"Al": [2.72, 2.75, 2.77, 2.79, 2.81, 2.85, 2.86], "Sc": [2.86, 2.88, 2.93, 2.94]}, "guest's Bader charge, e": -0.99, "guest's Bader volume, Å³": 19.7, "guest's moment, μB": 0.0, "relaxation volume, Å³": -0.9, "atoms around the guest (x y z from it, Å)": "Al 0.00 1.94 -1.90; Al -2.00 -0.06 -1.89; Al 2.00 -0.04 -1.92; Al 0.00 -2.03 -1.91; Al 1.89 -0.15 2.08; Al -1.93 -0.08 2.09; Al 0.00 1.95 2.09; Sc 2.05 2.00 0.11; Sc -2.07 2.00 0.10; Sc -2.01 -2.13 0.12; Sc 2.06 -2.10 0.01"}, "path": {"about": "Energies here are r²SCAN's with the quicker settings, over form A, which is the lowest with the final ones. These hops can be repeated without end, and each round advances the guest by 2.36 Å along [1 1 -1] on average.", "forms": {"A": {"energy, eV": 0.0, "form": "The guest is on a site of Al, 0.01 Å from its centre. Empty site: Al (5.0 Å from the guest)."}, "B": {"energy, eV": 0.06, "form": "The guest is on a site of Al, 0.06 Å from its centre. Empty site: Al (4.0 Å from the guest)."}, "C": {"energy, eV": 0.12, "form": "The guest is on a site of Al, 0.11 Å from its centre. Empty site: Al (3.0 Å from the guest)."}}, "hops": [{"from": "A", "to": "B", "in which": "an atom of Al moves 2.81 Å", "top, eV": 1.04}, {"from": "B", "to": "A", "in which": "an atom of Al moves 2.81 Å", "top, eV": 1.04}, {"from": "A", "to": "C", "in which": "an atom of Al moves 2.86 Å", "top, eV": 1.14}, {"from": "C", "to": "C", "in which": "the guest moves 3.1 Å", "top, eV": 1.11}, {"from": "C", "to": "C", "in which": "an atom of Al moves 2.68 Å", "top, eV": 0.72}, {"from": "C", "to": "A", "in which": "an atom of Al moves 2.86 Å", "top, eV": 1.14}]}, "run_times": ["r²SCAN relaxation of the perfect supercell, in our DFT code (108 atoms): 33 s on 16 vCPUs (AMD EPYC).", "r²SCAN single points at the full cutoff, on the fine mesh with a search for lower electronic states, and on the coarse mesh, in our DFT code, 9 runs (107 to 108 atoms): 338 to 609 s each on 16 vCPUs (AMD EPYC).", "single points in PBEsol, RPBE, optB86b-vdW, in our DFT code, 4 runs (107 to 108 atoms): 67 to 1,264 s each on 8 vCPUs (AMD EPYC, Intel Xeon).", "relaxations of a reference crystal or molecule in each functional, in our DFT code, 8 runs (1 to 4 atoms): 5 to 20 s each on 8 vCPUs (AMD EPYC).", "a search for forms and paths with the learned potential PET-OMat-S 1.0, which only proposes structures (107 atoms): 207 s on 8 vCPUs (Intel Xeon).", "a stretch of the search for the lowest path, which is many r²SCAN relaxations and elastic bands, in our DFT code (107 atoms): 1,166 s on 16 vCPUs (AMD EPYC).", "a search for single sites' forms with the learned potential PET-OMat-S 1.0, which only proposes structures, 2 runs (107 to 108 atoms): 45 to 114 s each on 4 vCPUs (AMD EPYC, Intel Xeon).", "r²SCAN relaxations of one site, in our DFT code, 2 runs (107 to 108 atoms): 48 to 89 s each on 8 vCPUs (AMD EPYC)."]}